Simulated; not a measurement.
{"formula": "Mg3HgS4", "space_group": "Pmn2_1", "property": "infrared spectrum", "method": {"name": "r²SCAN, from the harmonic vibrations at Γ and the Born charges", "program": "dft", "known_error": "In our tests of r²SCAN on 200 measured infrared and Raman lines of 41 crystals, half of the frequencies were within 1.6% and nine in ten within 7%, soft ones worst, but no intensity was compared with a measurement."}, "notes": ["By symmetry, the optical modes are 10A2, seen in Raman spectra alone; and 13A1 + 9B1 + 13B2, seen in both Raman and infrared spectra.", "Only a few kinds of bond are examined in naming a mode's motion, so it may also stretch others.", "The lines are at their harmonic, transverse frequencies. Stability away from Γ wasn't calculated. Intensities are areas, averaged over directions and for a mole of the formula as it's written. A relative one has the largest as 100, and is null where symmetry forbids the line. Brackets give the direction of the field that is absorbed. Only the main shares of the kinetic energy are given.", "The values leave out spin–orbit coupling.", "The remaining notes are on the crystal's structure and ground state.", "The gap in r²SCAN is typically 20 to 30% too narrow, by our tests."], "caution": "Some of these results are doubtful; see the notes after them.", "structure": {"cell": {"a": 8.114, "b": 7.025, "c": 6.585}, "sites": [["Mg", "2a", 0, 0.1684, 0], ["Mg", "4b", 0.2501, 0.6662, 0.0005], ["Hg", "2a", 0, 0.8333, 0.4975], ["S", "2a", 0, 0.1791, 0.6277], ["S", "2a", 0, 0.8351, 0.1064], ["S", "4b", 0.2413, 0.3389, 0.1282]], "relaxed_in": "r²SCAN", "starting_structure": "a calculated one from the Alexandria database"}, "values": {"infrared_active_lines": 35, "strongest_line_cm-1": 338, "its_intensity_km_per_mol": 482, "total_intensity_km_per_mol": 3004, "highest_polar_longitudinal_frequency_cm-1": 413, "lines": [{"frequency_cm-1": 37, "symmetry": "A2", "relative_intensity": null, "raman_active": true, "kinetic_energy": "Hg 87%"}, {"frequency_cm-1": 39, "symmetry": "A1 (∥ c)", "relative_intensity": 0, "raman_active": true, "kinetic_energy": "Hg 89%"}, {"frequency_cm-1": 46, "symmetry": "B2 (∥ b)", "relative_intensity": 0, "raman_active": true, "kinetic_energy": "Hg 92%"}, {"frequency_cm-1": 63, "symmetry": "B1 (∥ a)", "relative_intensity": 3, "raman_active": true, "kinetic_energy": "Hg 41%, S 33%, Mg 26%"}, {"frequency_cm-1": 70, "symmetry": "A1 (∥ c)", "relative_intensity": 5, "raman_active": true, "kinetic_energy": "Hg 45%, S 31%, Mg 25%"}, {"frequency_cm-1": 74, "symmetry": "B2 (∥ b)", "relative_intensity": 4, "raman_active": true, "kinetic_energy": "Hg 44%, S 31%, Mg 25%"}, {"frequency_cm-1": 82, "symmetry": "A2", "relative_intensity": null, "raman_active": true, "kinetic_energy": "S 56%, Mg 44%"}, {"frequency_cm-1": 99, "symmetry": "A1 (∥ c)", "relative_intensity": 0, "raman_active": true, "kinetic_energy": "S 53%, Mg 43%"}, {"frequency_cm-1": 115, "symmetry": "A2", "relative_intensity": null, "raman_active": true, "kinetic_energy": "S 52%, Mg 48%"}, {"frequency_cm-1": 122, "symmetry": "B2 (∥ b)", "relative_intensity": 0, "raman_active": true, "kinetic_energy": "S 52%, Mg 48%"}, {"frequency_cm-1": 123, "symmetry": "B1 (∥ a)", "relative_intensity": 0, "raman_active": true, "kinetic_energy": "S 52%, Mg 48%"}, {"frequency_cm-1": 142, "symmetry": "A2", "relative_intensity": null, "raman_active": true, "kinetic_energy": "S 51%, Mg 44%"}, {"frequency_cm-1": 152, "symmetry": "B1 (∥ a)", "relative_intensity": 1, "raman_active": true, "kinetic_energy": "Mg 51%, S 47%"}, {"frequency_cm-1": 157, "symmetry": "A1 (∥ c)", "relative_intensity": 0, "raman_active": true, "kinetic_energy": "S 50%, Mg 49%"}, {"frequency_cm-1": 187, "symmetry": "A2", "relative_intensity": null, "raman_active": true, "kinetic_energy": "S 50%, Mg 45%"}, {"frequency_cm-1": 198, "symmetry": "B2 (∥ b)", "relative_intensity": 0, "raman_active": true, "kinetic_energy": "S 69%, Mg 29%"}, {"frequency_cm-1": 207, "symmetry": "B2 (∥ b)", "relative_intensity": 2, "raman_active": true, "kinetic_energy": "S 68%, Mg 27%"}, {"frequency_cm-1": 213, "symmetry": "B1 (∥ a)", "relative_intensity": 23, "raman_active": true, "kinetic_energy": "S 68%, Mg 25%", "motion": "stretches Hg–S"}, {"frequency_cm-1": 222, "symmetry": "A1 (∥ c)", "relative_intensity": 0, "raman_active": true, "kinetic_energy": "S 73%, Mg 20%", "motion": "stretches Hg–S"}, {"frequency_cm-1": 235, "symmetry": "A1 (∥ c)", "relative_intensity": 30, "raman_active": true, "kinetic_energy": "S 76%, Mg 19%", "motion": "stretches Hg–S"}, {"frequency_cm-1": 237, "symmetry": "B2 (∥ b)", "relative_intensity": 0, "raman_active": true, "kinetic_energy": "S 70%, Mg 28%", "motion": "stretches Hg–S"}, {"frequency_cm-1": 238, "symmetry": "A2", "relative_intensity": null, "raman_active": true, "kinetic_energy": "S 90%", "motion": "stretches Hg–S"}, {"frequency_cm-1": 258, "symmetry": "B2 (∥ b)", "relative_intensity": 46, "raman_active": true, "kinetic_energy": "S 88%", "motion": "stretches Hg–S"}, {"frequency_cm-1": 264, "symmetry": "A1 (∥ c)", "relative_intensity": 1, "raman_active": true, "kinetic_energy": "S 99%", "motion": "stretches Hg–S"}, {"frequency_cm-1": 271, "symmetry": "B1 (∥ a)", "relative_intensity": 0, "raman_active": true, "kinetic_energy": "S 99%"}, {"frequency_cm-1": 274, "symmetry": "B2 (∥ b)", "relative_intensity": 0, "raman_active": true, "kinetic_energy": "S 77%, Mg 22%"}, {"frequency_cm-1": 277, "symmetry": "A1 (∥ c)", "relative_intensity": 4, "raman_active": true, "kinetic_energy": "S 89%"}, {"frequency_cm-1": 303, "symmetry": "B1 (∥ a)", "relative_intensity": 47, "raman_active": true, "kinetic_energy": "Mg 78%, S 22%", "motion": "stretches Mg–S"}, {"frequency_cm-1": 304, "symmetry": "A1 (∥ c)", "relative_intensity": 58, "raman_active": true, "kinetic_energy": "Mg 84%, S 16%", "motion": "stretches Mg–S"}, {"frequency_cm-1": 317, "symmetry": "A1 (∥ c)", "relative_intensity": 11, "raman_active": true, "kinetic_energy": "Mg 73%, S 26%", "motion": "stretches Mg–S"}, {"frequency_cm-1": 329, "symmetry": "B2 (∥ b)", "relative_intensity": 0, "raman_active": true, "kinetic_energy": "Mg 59%, S 41%", "motion": "stretches Mg–S"}, {"frequency_cm-1": 333, "symmetry": "A2", "relative_intensity": null, "raman_active": true, "kinetic_energy": "Mg 54%, S 46%", "motion": "stretches Mg–S"}, {"frequency_cm-1": 336, "symmetry": "B2 (∥ b)", "relative_intensity": 19, "raman_active": true, "kinetic_energy": "Mg 54%, S 46%", "motion": "stretches Mg–S"}, {"frequency_cm-1": 337, "symmetry": "A2", "relative_intensity": null, "raman_active": true, "kinetic_energy": "Mg 54%, S 46%", "motion": "stretches Mg–S"}, {"frequency_cm-1": 338, "symmetry": "A1 (∥ c)", "relative_intensity": 100, "raman_active": true, "kinetic_energy": "Mg 51%, S 49%", "motion": "stretches Mg–S"}, {"frequency_cm-1": 339, "symmetry": "B1 (∥ a)", "relative_intensity": 1, "raman_active": true, "kinetic_energy": "S 54%, Mg 46%", "motion": "stretches Mg–S"}, {"frequency_cm-1": 340, "symmetry": "A2", "relative_intensity": null, "raman_active": true, "kinetic_energy": "Mg 54%, S 46%", "motion": "stretches Mg–S"}, {"frequency_cm-1": 340, "symmetry": "B1 (∥ a)", "relative_intensity": 31, "raman_active": true, "kinetic_energy": "Mg 52%, S 48%", "motion": "stretches Mg–S"}, {"frequency_cm-1": 340, "symmetry": "B2 (∥ b)", "relative_intensity": 61, "raman_active": true, "kinetic_energy": "Mg 60%, S 39%", "motion": "stretches Mg–S"}, {"frequency_cm-1": 342, "symmetry": "A1 (∥ c)", "relative_intensity": 3, "raman_active": true, "kinetic_energy": "S 53%, Mg 47%", "motion": "stretches Mg–S"}, {"frequency_cm-1": 344, "symmetry": "B1 (∥ a)", "relative_intensity": 97, "raman_active": true, "kinetic_energy": "Mg 55%, S 45%", "motion": "stretches Mg–S"}, {"frequency_cm-1": 345, "symmetry": "B2 (∥ b)", "relative_intensity": 36, "raman_active": true, "kinetic_energy": "Mg 60%, S 40%", "motion": "stretches Mg–S"}, {"frequency_cm-1": 346, "symmetry": "A2", "relative_intensity": null, "raman_active": true, "kinetic_energy": "S 53%, Mg 47%", "motion": "stretches Mg–S"}, {"frequency_cm-1": 348, "symmetry": "A1 (∥ c)", "relative_intensity": 3, "raman_active": true, "kinetic_energy": "Mg 55%, S 45%", "motion": "stretches Mg–S"}, {"frequency_cm-1": 357, "symmetry": "B2 (∥ b)", "relative_intensity": 36, "raman_active": true, "kinetic_energy": "Mg 60%, S 40%", "motion": "stretches Mg–S"}]}, "ground_state": {"method": "r²SCAN", "program": "dft", "energy_above_hull_meV_per_atom": 29, "magnetic_order": "none"}, "notes_on_the_results": {"notes": ["The second strongest line, at 344 cm⁻¹, is 97% as strong as the strongest, so a small error could make them change places.", "The Born charges, as means over directions and each element's atoms, are 1.95 for Mg, 2.31 for Hg and −2.04 for S."]}, "run_times": {"this_property": ["r²SCAN DFPT Γ-point phonons, permittivity and Born charges with their ground state (16 atoms, 48 k-points, further k-points of its own for the field's response): 66 s on 16 vCPUs (AMD EPYC)."]}}